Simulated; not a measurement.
{"formula": "Na5AuO4", "space_group": "C2/m", "property": "lattice thermal conductivity", "of": {"temperature_K": 600}, "method": {"name": "the phonons' Boltzmann equation with three-phonon, four-phonon and isotope scattering, and wave-like tunnelling between branches, on forces from r²SCAN", "program": "The DFT code, phono3py 4.13 and FourPhonon 1.3, with our own scripts for the force constants", "known_error": "In our test of r²SCAN near 300 K on 7 crystals with such strongly damped phonons, it was typically a factor of 1.4 from the measured value, and mostly too low."}, "notes": ["The crystal is taken as perfectly ordered, and any mixing of its elements on one kind of site, as in a solid solution, would usually lower the conductivity, and greatly if their masses differ widely.", "The conductivity is a mean over directions, for the perfect lattice as it is at 0 K, whether or not that survives to this temperature.", "The force constants were fitted to the forces in 142 randomly displaced supercells, with Born charges found by perturbation theory with r²SCAN.", "The strongest bonds set the cubic forces' share, which says little of a loosely held atom.", "The carriers' medians are weighted by the heat that each mode carries, and that of the free path needn't be the product of the other two. These medians follow whichever modes still carry the heat, so more scattering can raise them.", "Branches are counted from the lowest at each wavevector.", "The phonons' mesh has 810 wavevectors, and a listed mode's share of the heat is that of all its equivalent wavevectors together. The modes nearest Γ also stand for the longer waves that the mesh misses, so their shares, and those of the lowest frequencies, depend on the mesh. The four-phonon rates are sampled at random, so the lifetime and share of a mode that is scattered mostly that way can be far off.", "Tunnelling between branches is in the conductivity, and is left out of the shares of the heat and of the medians.", "An element's sites are numbered in the order in which the structure lists them.", "Wavevectors q are in the reciprocal axes of the conventional cell. After ≡ comes the shortest equivalent one.", "The values leave out spin–orbit coupling.", "The remaining notes are on the crystal's structure and ground state.", "In our tests on compounds of Rh, Ir, Pd, Pt or Au with oxygen or a halogen, the gap in r²SCAN was typically 30 to 50% narrower than HSE06's, which may itself be too wide."], "caution": "Some of these results are doubtful; see the notes after them.", "structure": {"cell": {"a": 5.478, "b": 10.196, "c": 5.494, "beta": 108.58}, "sites": [["Na", "2a", 0, 0, 0], ["Na", "4g", 0, 0.2961, 0], ["Na", "4h", 0, 0.1888, 0.5], ["Au", "2d", 0, 0.5, 0.5], ["O", "8j", 0.2225, 0.3601, 0.7329]], "relaxed_in": "r²SCAN", "starting_structure": "a calculated one, made by putting other elements into a structure from the Materials Project or the Crystallography Open Database and relaxing it with the learned potential PET-OMat"}, "values": {"conductivity_W_per_m_K": 3.4, "conductivity_by_axis_W_per_m_K": {"a": 3.4, "b": 2.9, "c": 3.5}, "principal_conductivities_W_per_m_K": [2.9, 3.1, 4.1], "isotopically_pure_conductivity_W_per_m_K": 3.4, "conductivity_in_100_nm_grains_W_per_m_K": 2.8, "conductivity_by_axis_within_one_100_nm_grain_W_per_m_K": {"a": 2.9, "b": 2.4, "c": 3.0}, "frequency_below_which_heat_is_carried_in_100_nm_grains_cm-1": {"50%": 67, "90%": 220}, "percent_of_heat_by_the_lowest_three_branches_in_100_nm_grains": 74, "lattice_thermal_diffusivity_mm2_per_s": 1.2, "isochoric_heat_capacity_MJ_per_m3_K": 2.72, "heat_carriers": {"median_free_path_nm": 13, "median_speed_km_per_s": 2.7, "median_lifetime_ps": 4.7, "percent_of_heat_capacity_that_carries_half_the_heat": 1.6}, "frequency_below_which_heat_is_carried_cm-1": {"50%": 60, "90%": 200}, "percent_of_heat_by_frequency_cm-1": {"0 to 50": 41, "50 to 100": 37, "100 to 150": 7, "150 to 200": 6, "200 to 250": 4, "250 to 300": 2, "over 300": 4}, "percent_of_heat_by_branch": {"1": 30, "2": 29, "3": 20, "4": 2, "5": 2, "6": 2, "7 to 30": 15}, "modes_that_carry_the_most_heat": [{"branch": 3, "at": "q = (0, 1/5, 0)", "equivalent_wavevectors": 2, "frequency_cm-1": 31, "speed_km_per_s": 4.7, "lifetime_ps": 26, "percent_of_heat": 2.4}, {"branch": 3, "at": "q = (0, 0, 1/9)", "equivalent_wavevectors": 2, "frequency_cm-1": 34, "speed_km_per_s": 5.2, "lifetime_ps": 17, "percent_of_heat": 2.1}, {"branch": 3, "at": "q = (1/9, 0, 0)", "equivalent_wavevectors": 2, "frequency_cm-1": 34, "speed_km_per_s": 5.2, "lifetime_ps": 16, "percent_of_heat": 1.9}, {"branch": 2, "at": "q = (1/9, 1/5, 0)", "equivalent_wavevectors": 4, "frequency_cm-1": 28, "speed_km_per_s": 2.9, "lifetime_ps": 25, "percent_of_heat": 1.6}, {"branch": 2, "at": "q = (0, 1/5, 1/9)", "equivalent_wavevectors": 4, "frequency_cm-1": 28, "speed_km_per_s": 2.9, "lifetime_ps": 24, "percent_of_heat": 1.5}, {"branch": 2, "at": "q = (1/9, 0, −1/9)", "equivalent_wavevectors": 2, "frequency_cm-1": 15, "speed_km_per_s": 1.8, "lifetime_ps": 74, "percent_of_heat": 1.1}, {"branch": 1, "at": "q = (1/9, 1/5, 0)", "equivalent_wavevectors": 4, "frequency_cm-1": 23, "speed_km_per_s": 3.1, "lifetime_ps": 16, "percent_of_heat": 1.1}, {"branch": 3, "at": "q = (0, 1/5, 1/9)", "equivalent_wavevectors": 4, "frequency_cm-1": 46, "speed_km_per_s": 4.8, "lifetime_ps": 6.2, "percent_of_heat": 1.1}], "heat_capacity_weighted_anharmonic_linewidth_percent_of_frequency": 5.1, "cubic_forces_at_classical_thermal_displacements_percent_of_harmonic": 30, "four_phonon_percent_of_heat_carrying_phonons_scattering": 15, "tunnelling_percent_of_conductivity": 12}, "ground_state": {"method": "r²SCAN", "program": "dft", "energy_above_hull_meV_per_atom": 0, "magnetic_order": "none"}, "notes_on_the_results": {"notes": ["The direction of the lowest principal value lies along b.", "The conductivity would be 18% higher without four-phonon scattering, and 1% lower in the relaxation-time approximation.", "Our own correction for the longest sound waves, which phono3py's mesh samples poorly, gives 9% of the conductivity.", "The grains' walls are taken to scatter every phonon. The conductivity in grains includes 0.41 W/(m K) of tunnelling, which was calculated again with the walls' scattering added to the modes' widths. The values by axis within one grain include tunnelling.", "Tunnelling isn't calculated again for the mean values without four-phonon scattering and with one isotope of each element, but is held at 0.41 W/(m K).", "By the fitted force constants, the lowest optical mode at Γ is 116 cm⁻¹, with 76% of its kinetic energy on Na (67% on Na1) and 23% on Au; and the lowest mode of the waves that double the cell, at the zone-boundary point q = (1, 0, 0) ≡ (0, 1, 0), is 49 cm⁻¹, with 57% of its kinetic energy on Na (29% on Na3 and 28% on Na2) and 43% on O. A mode can be low because its atoms are heavy, so these shares needn't show which atom is held most loosely.", "At 600 K its phonons are strongly damped. Heat then also shifts their frequencies, which is left out, and can change the value by a third or more.", "A separate calculation of its harmonic spectrum, by frozen waves, found no imaginary mode at its own wavevectors."]}, "run_times": {"this_property": ["Drawing of randomly displaced supercells: 1 s on 4 vCPUs (AMD EPYC).", "r²SCAN single point, 36 runs (50 atoms): from 7 s (2×2×2 k-mesh) to 18 s (9 k-points) on 16 vCPUs, summing to 6.1 min.", "r²SCAN single point, 110 runs: from 8 s (30 atoms, 2×2×2 k-mesh) to 31 s (40 atoms, 12 k-points) on 4 vCPUs, summing to 34 min.", "r²SCAN DFPT permittivity and Born charges with their ground state (10 atoms, 5×5×5 k-mesh, further k-points of its own for the field's response): 12 s on 16 vCPUs (AMD EPYC).", "phono3py and FourPhonon, phonon Boltzmann transport with three-phonon scattering and randomly sampled four-phonon processes, after a fit of force constants to given forces (10 atoms, 810 three-phonon q-points): 4.7 min on 16 vCPUs (Intel Xeon).", "Together these used 5.2 vCPU-hours."]}}